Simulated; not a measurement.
{"formula": "Cd5TeS4", "space_group": "R3m", "property": "lattice thermal conductivity", "of": {"temperature_K": 300}, "method": {"name": "the phonons' Boltzmann equation with three-phonon, four-phonon and isotope scattering, and wave-like tunnelling between branches, on forces from r²SCAN+rVV10", "program": "The DFT code, phono3py 4.13 and FourPhonon 1.3, with our own scripts for the force constants", "known_error": "In our test of r²SCAN near 300 K on 44 crystals that are bonded in three dimensions, it lay typically 13% above single crystals' measured values and 50% above polycrystals', and one in ten was off by a factor of 2."}, "notes": ["Te and S are ordered here on sites with like surroundings, over which a real sample may mix them at random. The conductivity is the ordered model's. Scattering by disorder is left out, so the disordered alloy's may be several times lower, above all where it mixes unlike masses.", "The conductivity is a mean over directions, for the perfect lattice as it is at 0 K, whether or not that survives to this temperature.", "The force constants were fitted to the forces in 142 randomly displaced supercells, without the long-range forces of Born charges, for which the crystal's gap in r²SCAN+rVV10 is too narrow.", "The strongest bonds set the cubic forces' share, which says little of a loosely held atom.", "The carriers' medians are weighted by the heat that each mode carries, and that of the free path needn't be the product of the other two. These medians follow whichever modes still carry the heat, so more scattering can raise them.", "The carriers' speed along a direction is only its part that way, and the figures that name no direction are of the mean.", "Branches are counted from the lowest at each wavevector.", "The phonons' mesh has 867 wavevectors, and a listed mode's share of the heat is that of all its equivalent wavevectors together. The modes nearest Γ also stand for the longer waves that the mesh misses, so their shares, and those of the lowest frequencies, depend on the mesh. The four-phonon rates are sampled at random, so the lifetime and share of a mode that is scattered mostly that way can be far off.", "Tunnelling between branches is in the conductivity, and is left out of the shares of the heat and of the medians.", "An element's sites are numbered in the order in which the structure lists them.", "Wavevectors q are in the reciprocal axes of the conventional cell.", "The values leave out spin–orbit coupling.", "The remaining notes are on the crystal's structure and ground state.", "With spin–orbit coupling a gap in r²SCAN+rVV10 is usually too narrow, so it needn't be nearer the real one than the gap without."], "caution": "The crystal's structure or ground state is in some doubt; see the notes after the results.", "structure": {"cell": {"a": 4.226, "c": 51.896}, "sites": [["Cd", "3a", 0, 0, 0], ["Cd", "3a", 0, 0, 0.1909], ["Cd", "3a", 0, 0, 0.3966], ["Cd", "3a", 0, 0, 0.5883], ["Cd", "3a", 0, 0, 0.7938], ["Te", "3a", 0, 0, 0.6425], ["S", "3a", 0, 0, 0.0485], ["S", "3a", 0, 0, 0.2399], ["S", "3a", 0, 0, 0.4456], ["S", "3a", 0, 0, 0.8427]], "relaxed_in": "r²SCAN+rVV10", "starting_structure": "a calculated one from the Alexandria database"}, "values": {"conductivity_W_per_m_K": 3.6, "conductivity_by_axis_W_per_m_K": {"a": 4.4, "b": 4.4, "c": 2.0}, "isotopically_pure_conductivity_W_per_m_K": 3.7, "conductivity_in_100_nm_grains_W_per_m_K": 2.5, "conductivity_by_axis_within_one_100_nm_grain_W_per_m_K": {"a": 3.1, "b": 3.1, "c": 1.2}, "frequency_below_which_heat_is_carried_in_100_nm_grains_cm-1": {"50%": 47, "90%": 104}, "percent_of_heat_by_the_lowest_three_branches_in_100_nm_grains": 28, "lattice_thermal_diffusivity_mm2_per_s": 2.5, "isochoric_heat_capacity_MJ_per_m3_K": 1.45, "heat_carriers": {"median_free_path_nm": 28, "median_speed_km_per_s": 1.5, "median_lifetime_ps": 19, "percent_of_heat_capacity_that_carries_half_the_heat": 3.0}, "heat_carriers_along_the_best_direction": {"median_speed_km_per_s": 1.1, "median_lifetime_ps": 18, "percent_of_heat_capacity_that_carries_half_the_heat": 2.2}, "heat_carriers_along_the_worst_direction": {"median_speed_km_per_s": 1.1, "median_lifetime_ps": 46, "percent_of_heat_capacity_that_carries_half_the_heat": 0.38}, "frequency_below_which_heat_is_carried_cm-1": {"50%": 39, "90%": 95}, "percent_of_heat_by_frequency_cm-1": {"0 to 20": 17, "20 to 40": 36, "40 to 60": 25, "60 to 80": 9, "80 to 100": 4, "100 to 120": 4, "over 120": 4}, "percent_of_heat_by_branch": {"1": 14, "2": 17, "3": 6, "4": 8, "5": 8, "6": 4, "7 to 30": 42}, "modes_that_carry_the_most_heat": [{"branch": 2, "at": "q = (1/17, 0, 0)", "equivalent_wavevectors": 6, "frequency_cm-1": 10, "speed_km_per_s": 1.9, "lifetime_ps": 200, "percent_of_heat": 3.4}, {"branch": 1, "at": "q = (1/17, 0, 0)", "equivalent_wavevectors": 6, "frequency_cm-1": 8, "speed_km_per_s": 1.8, "lifetime_ps": 190, "percent_of_heat": 2.8}, {"branch": 2, "at": "q = (1/17, 0, 1)", "equivalent_wavevectors": 6, "frequency_cm-1": 16, "speed_km_per_s": 2.1, "lifetime_ps": 120, "percent_of_heat": 2.8}, {"branch": 4, "at": "q = (1/17, 0, 0)", "equivalent_wavevectors": 6, "frequency_cm-1": 21, "speed_km_per_s": 3.4, "lifetime_ps": 46, "percent_of_heat": 2.5}, {"branch": 5, "at": "q = (0, 0, 1)", "equivalent_wavevectors": 2, "frequency_cm-1": 27, "speed_km_per_s": 4.1, "lifetime_ps": 48, "percent_of_heat": 1.9}, {"branch": 2, "at": "q = (1/17, 1/17, 1)", "equivalent_wavevectors": 12, "frequency_cm-1": 21, "speed_km_per_s": 1.6, "lifetime_ps": 91, "percent_of_heat": 1.7}, {"branch": 2, "at": "q = (0, 2/17, 1)", "equivalent_wavevectors": 6, "frequency_cm-1": 21, "speed_km_per_s": 1.9, "lifetime_ps": 110, "percent_of_heat": 1.4}, {"branch": 1, "at": "q = (2/17, 0, 0)", "equivalent_wavevectors": 6, "frequency_cm-1": 16, "speed_km_per_s": 1.7, "lifetime_ps": 100, "percent_of_heat": 1.1}], "heat_capacity_weighted_anharmonic_linewidth_percent_of_frequency": 1.6, "cubic_forces_at_classical_thermal_displacements_percent_of_harmonic": 25, "four_phonon_percent_of_heat_carrying_phonons_scattering": 31, "tunnelling_percent_of_conductivity": 3}, "ground_state": {"method": "r²SCAN+rVV10", "program": "dft", "energy_above_hull_meV_per_atom": 33, "magnetic_order": "none"}, "notes_on_the_results": {"notes": ["The conductivity would be 59% higher without four-phonon scattering, and 4% lower in the relaxation-time approximation.", "Our own correction for the longest sound waves, which phono3py's mesh samples poorly, gives 8% of the conductivity.", "The grains' walls are taken to scatter every phonon. The conductivity in grains includes 0.10 W/(m K) of tunnelling, which was calculated again with the walls' scattering added to the modes' widths. The values by axis within one grain include tunnelling.", "By the fitted force constants, the lowest optical mode at Γ is 20 cm⁻¹, moving the atoms mostly perpendicular to c, with 64% of its kinetic energy on Cd (28% on Cd1 and 18% on Cd4) and 28% on Te; and the lowest mode of the waves that double the cell, at q = (0, 0, 3/2), is 12 cm⁻¹, moving the atoms mostly perpendicular to c, with 65% of its kinetic energy on Cd (23% on Cd1 and 19% on Cd3), 23% on Te and 12% on S. Under 40 cm⁻¹ the fit can be off by tens of cm⁻¹, and can hide a weak instability. A mode can be low because its atoms are heavy, so these shares needn't show which atom is held most loosely.", "A separate calculation of its harmonic spectrum, by frozen waves, found no imaginary mode at its own wavevectors.", "The remaining notes are on the crystal's structure and ground state.", "Another structure of this formula, one from the Materials Project in space group I-4m2, lies 10 meV per atom below the crystal.", "In r²SCAN+rVV10, a gap as narrow as this crystal's is often half the real one, or less."]}, "run_times": {"this_property": ["Drawing of randomly displaced supercells: 2 s on 4 vCPUs (AMD EPYC).", "r²SCAN+rVV10 single point, 146 runs: from 25 s (40 atoms, 18 k-points) to 72 s (50 atoms, 24 k-points) on 16 vCPUs (AMD EPYC), summing to 1.7 h.", "phono3py and FourPhonon, phonon Boltzmann transport with three-phonon scattering and randomly sampled four-phonon processes, after a fit of force constants to given forces (10 atoms, 867 three-phonon q-points): 2.9 min on 16 vCPUs (AMD EPYC).", "Together these used 28 vCPU-hours."]}}